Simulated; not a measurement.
{"formula": "Cs3VBr6", "space_group": "R-3c", "property": "effective masses", "method": {"name": "r²SCAN+U+rVV10 without spin–orbit coupling or phonons, as the bare bands' conductivity masses, averaged over each edge's carriers at 300 K", "program": "The DFT code and BoltzTraP2 26.3.1"}, "notes": ["A carrier's mass is the harmonic mean over directions.", "The distance to the next band is the least at one k-point, among the states within 0.1 eV of the edge.", "A density-of-states mass is that of one band with both spins which would hold as many carriers.", "The moments are held in their order, which a real crystal may have lost at 300 K. Another order, even of nearly the same energy, can halve or double a heavy mass.", "Values are capped at 50 mₑ. A heavier mass is only rough, and the interpolation's noise can make it far too light.", "These masses can depend strongly on the U, and with the same U two codes differed by a quarter in one of our tests. Real carriers in such a crystal may hop as small polarons, which are left out.", "Coordinates of k are in the reciprocal axes of the conventional cell.", "The remaining notes are on the crystal's structure and ground state.", "In our tests on five chlorides and bromides, the gap in r²SCAN with a U was up to 1.5 eV too narrow.", "r²SCAN+U+rVV10 can choose the wrong magnetic order, or give one to a crystal that really has none."], "caution": "Some of these results are doubtful; see the notes after them.", "values": {"electron_mass_mₑ": 29, "electron_masses_by_direction_mₑ": {"in the ab plane": "over 50", "along c": 15}, "electron_density_of_states_mass_mₑ": 8.5, "effective_density_of_conduction_states_at_300_K_per_cm3": 6.3e+20, "conduction_bottom_at": "Γ", "distance_to_the_next_conduction_band_of_its_spin_eV": 0.0, "distance_to_the_conduction_bottom_of_the_other_spin_eV": 1.24, "hole_mass_mₑ": 13, "hole_masses_by_direction_mₑ": {"in the ab plane": 10, "along c": 30}, "hole_density_of_states_mass_mₑ": 10, "effective_density_of_valence_states_at_300_K_per_cm3": 8.5e+20, "valence_top_at": "zone-boundary point k = (0, 0.5, 1)", "distance_to_the_next_valence_band_of_its_spin_eV": 0.0, "distance_to_the_valence_top_of_the_other_spin_eV": 0.3}, "structure": {"cell": {"a": 13.136, "c": 16.149}, "sites": [["Cs", "18e", 0.356, 0, 0.25], ["V", "6b", 0, 0, 0], ["Br", "36f", 0.0137, 0.1653, 0.4068]], "relaxed_in": "r²SCAN+U+rVV10 (U = 1 eV on V)", "starting_structure": "a calculated one from the Alexandria database"}, "ground_state": {"method": "r²SCAN+U+rVV10", "program": "dft", "energy_above_hull_meV_per_atom": 40, "magnetic_order": "ferromagnetic", "kind_of_order_is_decided_in_this_method": false}, "notes_on_the_results": {"notes": ["Electrons, whose edge lies at Γ: 57 mₑ in the ab plane and 14.9 along c, with a harmonic mean of 29.3. Their density-of-states mass, that of one band with both spins which would hold as many carriers as all their valleys do, is 8.53 mₑ. At the edge's own wavevector, the next band of its spin lies 0.11 eV higher. Among the states within 0.1 eV of the edge, that vertical distance falls to zero. The other spin's edge lies about 1.24 eV higher.", "The gap of these bands, 1.55 eV, is well under HSE06's, 2.86, but HSE06 can overstate the gaps of such compounds, so either may be the nearer.", "The remaining notes are on the crystal's structure and ground state.", "The magnetic order is undecided, since the lowest states are too close to rank with confidence. The spins lie 8.0 Å or more apart and hardly couple, so they would be paramagnetic at all but the lowest temperatures."], "on_the_method": {"known_error": "We have no test on magnets or on bands as narrow as its electrons' and holes', whose masses depend strongly on the functional and the U, and whose real carriers often hop as small polarons."}}, "run_times": {"this_property": ["r²SCAN+U+rVV10 single point with band energies, 5 runs (20 atoms, 4×4×4 k-mesh, spin-polarised): from 19 s (bands at 13 k-points) to 2.2 min (bands at 103 k-points) on 16 vCPUs, summing to 6.0 min.", "BoltzTraP2, band interpolation and Boltzmann transport (20 atoms, 18 bands, 90 irreducible k-points): 6 s on 4 vCPUs (Intel Xeon).", "Together these used 96 vCPU-minutes."]}}